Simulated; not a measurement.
{"formula": "Cs2CaRuH6", "space_group": "P-3m1", "property": "Bader charges", "method": {"name": "r²SCAN, with Bader's analysis of the density", "program": "our DFT code", "known_error": "In our tests on over 100 crystals, our DFT code's and VASP's mean charges of an element differed by 0.01 e in the median, and by about 0.3 e at most, in perchlorates, where our DFT code's match a calculation with all the electrons."}, "notes": ["A Bader charge is not an oxidation state: in a salt it's usually smaller, and in an alloy it also counts how the atoms share the space.", "Our own script averages the atoms' charges, and gives any maximum of the density on a bond between two like atoms of a non-metal or metalloid to those atoms.", "The remaining notes are on the crystal's structure and ground state.", "The gap in r²SCAN is typically 20 to 30% too narrow, by our tests."], "structure": {"cell": {"a": 6.556, "c": 5.551}, "sites": [["Cs", "2d", "1/3", "2/3", 0.3371], ["Ca", "1a", 0, 0, 0], ["Ru", "1b", 0, 0, 0.5], ["H", "6i", 0.1268, 0.8732, 0.6782]], "relaxed_in": "r²SCAN", "starting_structure": "a calculated one from the Alexandria database"}, "values": {"mean_charges_e": {"Cs": 0.79, "Ca": 1.47, "Ru": 0.17, "H": -0.53}, "mean_basin_volumes_Å3": {"Cs": 41.4, "Ca": 16.1, "Ru": 18.4, "H": 13.2}}, "ground_state": {"method": "r²SCAN", "program": "our DFT code", "energy_above_hull_meV_per_atom": 68, "magnetic_order": "none"}, "notes_on_the_results": {"notes": ["The basins leave out 5% of the cell, where the density is under 0.001 electrons per bohr³."]}, "run_times": {"this_property": ["Our DFT code, r²SCAN single point with Bader charges (10 atoms, 243 k-points): 9 s on 4 vCPUs (Intel Xeon)."]}}